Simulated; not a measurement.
{"formula": "La14MgSn", "space_group": "P4/mmm", "property": "magnetic moments under pressure", "method": {"name": "r²SCAN, from cells of slightly less and more volume with the shape and atoms relaxed, at 0 K", "program": "dft", "known_error": "In our tests of r²SCAN on three strongly magnetic metals, the net moment's fall with pressure was within 12% of the measured one in two of them, but three times too small in YFe₂, and in 29 crystals whose d ln m/d ln V was 1 or more, another meta-GGA found no magnetic order in half, and typically differed by a factor of two in the rest."}, "notes": ["The values leave out spin–orbit coupling."], "caution": "The crystal's structure or ground state is in some doubt; see the notes after the results.", "structure": {"cell": {"a": 7.364, "c": 10.435}, "sites": [["La", "1a", 0, 0, 0], ["La", "1c", 0.5, 0.5, 0], ["La", "2e", 0, 0.5, 0.5], ["La", "2f", 0, 0.5, 0], ["La", "8r", 0.2525, 0.2525, 0.2569], ["Mg", "1b", 0, 0, 0.5], ["Sn", "1d", 0.5, 0.5, 0.5]], "relaxed_in": "r²SCAN", "starting_structure": "a calculated one from the Alexandria database"}, "values": {"log_moment_slope_with_log_volume": 2.71, "hydrostatic_bulk_modulus_GPa": 27.3}, "ground_state": {"method": "r²SCAN", "program": "dft", "energy_above_hull_meV_per_atom": 20, "magnetic_order": "antiferromagnetic"}, "notes_on_the_results": {"notes": ["With 2% less and more volume (steps of 0.02 in ln V), and the shape and atoms relaxed, in the same magnetic order, the pressure changes by +0.56 and −0.53 GPa, which is a bulk modulus of 27.3 GPa. Each 1% of volume changes a by 0.38% and c by 0.24%.", "The integral of the spin density's size, which is 0.53 μB per atom, changes by −5.71% when squeezed and by +5.12% when stretched, so d ln m/d ln V is 2.71.", "The remaining notes are on the crystal's structure and ground state.", "Only some starts reach its moments, and DFT often gives such a metal moments that the real one lacks, so this one's may not be real."]}, "run_times": {"this_property": ["r²SCAN relaxation in a fixed cell, 5 runs (32 atoms, 100 k-points, spin-polarised): from 5.5 min (1 step) to 8.8 min (3 steps) on 16 vCPUs (Intel Xeon), summing to 37 min."]}}